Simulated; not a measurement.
{"series": "A molecule breaks one of a surface atom's bonds (the etchant: HF; the proton's relay: none; the surface: Ge(100)-(2×1), with one F on each dimer atom; the site: 1; the atom's end groups: F; the atom's bonds to the solid: 3; the kind of bond: one to the solid)", "what_changes": "the bond", "about": "These values are gathered from the members' own records, and the series may have further members that aren't given here. A pair of members is compared in the methods that have both. The methods disagree on it if two put it in opposite orders, each by more than any stated margin, and it's otherwise too close to tell if one is within that margin. Signs are counted likewise. A percentage is null where the mean size is within the margin. Agreement between methods doesn't show that they're right.", "quantities": [{"quantity": "the barrier from the lowest earlier minimum on the surface to the saddle, in eV", "methods_and_checks": ["Plane-wave PAW DFT on slabs in VASP 6.6.1, with no zero-point terms. A learned potential proposed the structures, r²SCAN+rVV10 converged them, and any other method is a single point on those. Where 17 saddles from the same search were set against experiments, mostly for small molecules on silicon and metals, r²SCAN+rVV10's energy from the gas was off by 0.38 eV on average (70% of their mean size), and too low in 16. Against seven measured activation energies of eliminations from silanes, halodisilanes and germanes in the gas, r²SCAN+rVV10 with zero-point terms was off by 0.18 eV on average (8%), and missed our mark on the changes between like reactions (0.28 eV off, or about 100% of their mean size). On those molecules ωB97M-V (7%) and CCSD(T) (5%) met our marks. The highest step of one atom's removal didn't predict the measured activation energies of eight whole etches of Si and SiO₂, and missed our mark. Three of those, all by halogens or their atoms, had a stage for which no path to a stable product was found, and the other five were off by 0.8 eV on average (about 80%). These checks, and any counts of repeated searches, are from calculations in our DFT code, another code. The quickest 26 of 28 steps that were searched afresh in both codes had the same sort of outcome, though in one a search found only a part of the path. Their r²SCAN+rVV10 barriers and other energies differed by a mean 0.018 eV (under 2%), and by at most 0.05 eV but for two reaction energies (0.13 and 0.28 eV), whose searches probably found different products. The other 2 weren't compared. RPBE has no dispersion term, so can put a state that dispersion binds, as it does a large adsorbed molecule, far too high. The methods' agreement is therefore also counted without it. A value “on a cluster” is a hybrid's on the slab, corrected to the named method on a cluster that is cut from it, and so isn't independent of that hybrid's."], "members": [{"member": "to *Ge (a back bond)", "r²SCAN+rVV10": 1.68, "HSE06-D3(BJ)": 1.85, "rev-vdW-DF2": 1.6, "RPBE": 1.67, "ωB97M-V on a cluster": 1.89}, {"member": "to *GeF (a dimer bond)", "r²SCAN+rVV10": 1.33, "HSE06-D3(BJ)": 1.4, "rev-vdW-DF2": 1.17, "RPBE": 1.21, "ωB97M-V on a cluster": 1.42}], "agreement": {"margin": 0.03, "all methods but RPBE and ωB97M-V on a cluster": {"on_each_member's_sign": {"agree": 2, "disagree": 0}, "on_each_pair's_order": {"agree": 1, "disagree": 0}}, "all methods": {"on_each_member's_sign": {"agree": 2, "disagree": 0}, "on_each_pair's_order": {"agree": 1, "disagree": 0}}, "HSE06-D3(BJ) against r²SCAN+rVV10": {"on_each_member's_sign": {"agree": 2, "disagree": 0}, "on_each_pair's_order": {"agree": 1, "disagree": 0}, "mean_difference": 0.12, "mean_absolute_difference_as_percent_of_the_mean_size": 8.0, "mean_absolute_difference_in_changes_between_members_as_percent_of_their_mean_size": 28.6}, "rev-vdW-DF2 against r²SCAN+rVV10": {"on_each_member's_sign": {"agree": 2, "disagree": 0}, "on_each_pair's_order": {"agree": 1, "disagree": 0}, "mean_difference": -0.12, "mean_absolute_difference_as_percent_of_the_mean_size": 8.0, "mean_absolute_difference_in_changes_between_members_as_percent_of_their_mean_size": 22.9}, "RPBE against r²SCAN+rVV10": {"on_each_member's_sign": {"agree": 2, "disagree": 0}, "on_each_pair's_order": {"agree": 1, "disagree": 0}, "mean_difference": -0.065, "mean_absolute_difference_as_percent_of_the_mean_size": 4.3, "mean_absolute_difference_in_changes_between_members_as_percent_of_their_mean_size": 31.4}, "ωB97M-V on a cluster against r²SCAN+rVV10": {"on_each_member's_sign": {"agree": 2, "disagree": 0}, "on_each_pair's_order": {"agree": 1, "disagree": 0}, "mean_difference": 0.15, "mean_absolute_difference_as_percent_of_the_mean_size": 10.0, "mean_absolute_difference_in_changes_between_members_as_percent_of_their_mean_size": 34.3}}}, {"quantity": "the largest rise on the whole way from the reactants to the products, any desorption included, in eV", "methods_and_checks": ["Plane-wave PAW DFT on slabs in VASP 6.6.1, with no zero-point terms. A learned potential proposed the structures, r²SCAN+rVV10 converged them, and any other method is a single point on those. Where 17 saddles from the same search were set against experiments, mostly for small molecules on silicon and metals, r²SCAN+rVV10's energy from the gas was off by 0.38 eV on average (70% of their mean size), and too low in 16. Against seven measured activation energies of eliminations from silanes, halodisilanes and germanes in the gas, r²SCAN+rVV10 with zero-point terms was off by 0.18 eV on average (8%), and missed our mark on the changes between like reactions (0.28 eV off, or about 100% of their mean size). On those molecules ωB97M-V (7%) and CCSD(T) (5%) met our marks. The highest step of one atom's removal didn't predict the measured activation energies of eight whole etches of Si and SiO₂, and missed our mark. Three of those, all by halogens or their atoms, had a stage for which no path to a stable product was found, and the other five were off by 0.8 eV on average (about 80%). These checks, and any counts of repeated searches, are from calculations in our DFT code, another code. The quickest 26 of 28 steps that were searched afresh in both codes had the same sort of outcome, though in one a search found only a part of the path. Their r²SCAN+rVV10 barriers and other energies differed by a mean 0.018 eV (under 2%), and by at most 0.05 eV but for two reaction energies (0.13 and 0.28 eV), whose searches probably found different products. The other 2 weren't compared. RPBE has no dispersion term, so can put a state that dispersion binds, as it does a large adsorbed molecule, far too high. The methods' agreement is therefore also counted without it. A value “on a cluster” is a hybrid's on the slab, corrected to the named method on a cluster that is cut from it, and so isn't independent of that hybrid's."], "members": [{"member": "to *Ge (a back bond)", "r²SCAN+rVV10": 1.68, "HSE06-D3(BJ)": 1.85, "rev-vdW-DF2": 1.6, "RPBE": 1.67, "ωB97M-V on a cluster": 1.89}, {"member": "to *GeF (a dimer bond)", "r²SCAN+rVV10": 1.33, "HSE06-D3(BJ)": 1.4, "rev-vdW-DF2": 1.17, "RPBE": 1.21, "ωB97M-V on a cluster": 1.42}], "agreement": {"margin": 0.03, "all methods but RPBE and ωB97M-V on a cluster": {"on_each_member's_sign": {"agree": 2, "disagree": 0}, "on_each_pair's_order": {"agree": 1, "disagree": 0}}, "all methods": {"on_each_member's_sign": {"agree": 2, "disagree": 0}, "on_each_pair's_order": {"agree": 1, "disagree": 0}}, "HSE06-D3(BJ) against r²SCAN+rVV10": {"on_each_member's_sign": {"agree": 2, "disagree": 0}, "on_each_pair's_order": {"agree": 1, "disagree": 0}, "mean_difference": 0.12, "mean_absolute_difference_as_percent_of_the_mean_size": 8.0, "mean_absolute_difference_in_changes_between_members_as_percent_of_their_mean_size": 28.6}, "rev-vdW-DF2 against r²SCAN+rVV10": {"on_each_member's_sign": {"agree": 2, "disagree": 0}, "on_each_pair's_order": {"agree": 1, "disagree": 0}, "mean_difference": -0.12, "mean_absolute_difference_as_percent_of_the_mean_size": 8.0, "mean_absolute_difference_in_changes_between_members_as_percent_of_their_mean_size": 22.9}, "RPBE against r²SCAN+rVV10": {"on_each_member's_sign": {"agree": 2, "disagree": 0}, "on_each_pair's_order": {"agree": 1, "disagree": 0}, "mean_difference": -0.065, "mean_absolute_difference_as_percent_of_the_mean_size": 4.3, "mean_absolute_difference_in_changes_between_members_as_percent_of_their_mean_size": 31.4}, "ωB97M-V on a cluster against r²SCAN+rVV10": {"on_each_member's_sign": {"agree": 2, "disagree": 0}, "on_each_pair's_order": {"agree": 1, "disagree": 0}, "mean_difference": 0.15, "mean_absolute_difference_as_percent_of_the_mean_size": 10.0, "mean_absolute_difference_in_changes_between_members_as_percent_of_their_mean_size": 34.3}}}, {"quantity": "the saddle's energy from the gas, in eV", "methods_and_checks": ["Plane-wave PAW DFT on slabs in VASP 6.6.1, with no zero-point terms. A learned potential proposed the structures, r²SCAN+rVV10 converged them, and any other method is a single point on those. Where 17 saddles from the same search were set against experiments, mostly for small molecules on silicon and metals, r²SCAN+rVV10's energy from the gas was off by 0.38 eV on average (70% of their mean size), and too low in 16. Against seven measured activation energies of eliminations from silanes, halodisilanes and germanes in the gas, r²SCAN+rVV10 with zero-point terms was off by 0.18 eV on average (8%), and missed our mark on the changes between like reactions (0.28 eV off, or about 100% of their mean size). On those molecules ωB97M-V (7%) and CCSD(T) (5%) met our marks. The highest step of one atom's removal didn't predict the measured activation energies of eight whole etches of Si and SiO₂, and missed our mark. Three of those, all by halogens or their atoms, had a stage for which no path to a stable product was found, and the other five were off by 0.8 eV on average (about 80%). These checks, and any counts of repeated searches, are from calculations in our DFT code, another code. The quickest 26 of 28 steps that were searched afresh in both codes had the same sort of outcome, though in one a search found only a part of the path. Their r²SCAN+rVV10 barriers and other energies differed by a mean 0.018 eV (under 2%), and by at most 0.05 eV but for two reaction energies (0.13 and 0.28 eV), whose searches probably found different products. The other 2 weren't compared. RPBE has no dispersion term, so can put a state that dispersion binds, as it does a large adsorbed molecule, far too high. The methods' agreement is therefore also counted without it. A value “on a cluster” is a hybrid's on the slab, corrected to the named method on a cluster that is cut from it, and so isn't independent of that hybrid's."], "members": [{"member": "to *Ge (a back bond)", "r²SCAN+rVV10": 1.09, "HSE06-D3(BJ)": 1.38, "rev-vdW-DF2": 1.11, "RPBE": 1.53, "ωB97M-V on a cluster": 1.39}, {"member": "to *GeF (a dimer bond)", "r²SCAN+rVV10": 0.75, "HSE06-D3(BJ)": 0.94, "rev-vdW-DF2": 0.67, "RPBE": 1.07, "ωB97M-V on a cluster": 0.93}], "agreement": {"margin": 0.03, "all methods but RPBE and ωB97M-V on a cluster": {"on_each_member's_sign": {"agree": 2, "disagree": 0}, "on_each_pair's_order": {"agree": 1, "disagree": 0}}, "all methods": {"on_each_member's_sign": {"agree": 2, "disagree": 0}, "on_each_pair's_order": {"agree": 1, "disagree": 0}}, "HSE06-D3(BJ) against r²SCAN+rVV10": {"on_each_member's_sign": {"agree": 2, "disagree": 0}, "on_each_pair's_order": {"agree": 1, "disagree": 0}, "mean_difference": 0.24, "mean_absolute_difference_as_percent_of_the_mean_size": 26.1, "mean_absolute_difference_in_changes_between_members_as_percent_of_their_mean_size": 29.4}, "rev-vdW-DF2 against r²SCAN+rVV10": {"on_each_member's_sign": {"agree": 2, "disagree": 0}, "on_each_pair's_order": {"agree": 1, "disagree": 0}, "mean_difference": -0.03, "mean_absolute_difference_as_percent_of_the_mean_size": 5.4, "mean_absolute_difference_in_changes_between_members_as_percent_of_their_mean_size": 29.4}, "RPBE against r²SCAN+rVV10": {"on_each_member's_sign": {"agree": 2, "disagree": 0}, "on_each_pair's_order": {"agree": 1, "disagree": 0}, "mean_difference": 0.38, "mean_absolute_difference_as_percent_of_the_mean_size": 41.3, "mean_absolute_difference_in_changes_between_members_as_percent_of_their_mean_size": 35.3}, "ωB97M-V on a cluster against r²SCAN+rVV10": {"on_each_member's_sign": {"agree": 2, "disagree": 0}, "on_each_pair's_order": {"agree": 1, "disagree": 0}, "mean_difference": 0.24, "mean_absolute_difference_as_percent_of_the_mean_size": 26.1, "mean_absolute_difference_in_changes_between_members_as_percent_of_their_mean_size": 35.3}}}, {"quantity": "the adsorption energy, in eV", "methods_and_checks": ["Plane-wave PAW DFT on slabs in VASP 6.6.1, with no zero-point terms. A learned potential proposed the structures, r²SCAN+rVV10 converged them, and any other method is a single point on those. Where 17 saddles from the same search were set against experiments, mostly for small molecules on silicon and metals, r²SCAN+rVV10's energy from the gas was off by 0.38 eV on average (70% of their mean size), and too low in 16. Against seven measured activation energies of eliminations from silanes, halodisilanes and germanes in the gas, r²SCAN+rVV10 with zero-point terms was off by 0.18 eV on average (8%), and missed our mark on the changes between like reactions (0.28 eV off, or about 100% of their mean size). On those molecules ωB97M-V (7%) and CCSD(T) (5%) met our marks. The highest step of one atom's removal didn't predict the measured activation energies of eight whole etches of Si and SiO₂, and missed our mark. Three of those, all by halogens or their atoms, had a stage for which no path to a stable product was found, and the other five were off by 0.8 eV on average (about 80%). These checks, and any counts of repeated searches, are from calculations in our DFT code, another code. The quickest 26 of 28 steps that were searched afresh in both codes had the same sort of outcome, though in one a search found only a part of the path. Their r²SCAN+rVV10 barriers and other energies differed by a mean 0.018 eV (under 2%), and by at most 0.05 eV but for two reaction energies (0.13 and 0.28 eV), whose searches probably found different products. The other 2 weren't compared. RPBE has no dispersion term, so can put a state that dispersion binds, as it does a large adsorbed molecule, far too high. The methods' agreement is therefore also counted without it. A value “on a cluster” is a hybrid's on the slab, corrected to the named method on a cluster that is cut from it, and so isn't independent of that hybrid's."], "members": [{"member": "to *Ge (a back bond)", "r²SCAN+rVV10": -0.58, "HSE06-D3(BJ)": -0.47, "rev-vdW-DF2": -0.49, "RPBE": -0.13, "ωB97M-V on a cluster": -0.5}, {"member": "to *GeF (a dimer bond)", "r²SCAN+rVV10": -0.58, "HSE06-D3(BJ)": -0.47, "rev-vdW-DF2": -0.5, "RPBE": -0.14, "ωB97M-V on a cluster": -0.49}], "agreement": {"margin": 0.03, "all methods but RPBE and ωB97M-V on a cluster": {"on_each_member's_sign": {"agree": 2, "disagree": 0}, "on_each_pair's_order": {"agree": 0, "disagree": 0, "too_close_to_tell": 1}}, "all methods": {"on_each_member's_sign": {"agree": 2, "disagree": 0}, "on_each_pair's_order": {"agree": 0, "disagree": 0, "too_close_to_tell": 1}}, "HSE06-D3(BJ) against r²SCAN+rVV10": {"on_each_member's_sign": {"agree": 2, "disagree": 0}, "on_each_pair's_order": {"agree": 0, "disagree": 0, "too_close_to_tell": 1}, "mean_difference": 0.11, "mean_absolute_difference_as_percent_of_the_mean_size": 19.0, "mean_absolute_difference_in_changes_between_members_as_percent_of_their_mean_size": null}, "rev-vdW-DF2 against r²SCAN+rVV10": {"on_each_member's_sign": {"agree": 2, "disagree": 0}, "on_each_pair's_order": {"agree": 0, "disagree": 0, "too_close_to_tell": 1}, "mean_difference": 0.085, "mean_absolute_difference_as_percent_of_the_mean_size": 14.7, "mean_absolute_difference_in_changes_between_members_as_percent_of_their_mean_size": null}, "RPBE against r²SCAN+rVV10": {"on_each_member's_sign": {"agree": 2, "disagree": 0}, "on_each_pair's_order": {"agree": 0, "disagree": 0, "too_close_to_tell": 1}, "mean_difference": 0.445, "mean_absolute_difference_as_percent_of_the_mean_size": 76.7, "mean_absolute_difference_in_changes_between_members_as_percent_of_their_mean_size": null}, "ωB97M-V on a cluster against r²SCAN+rVV10": {"on_each_member's_sign": {"agree": 2, "disagree": 0}, "on_each_pair's_order": {"agree": 0, "disagree": 0, "too_close_to_tell": 1}, "mean_difference": 0.085, "mean_absolute_difference_as_percent_of_the_mean_size": 14.7, "mean_absolute_difference_in_changes_between_members_as_percent_of_their_mean_size": null}}}, {"quantity": "the reaction energy, in eV", "methods_and_checks": ["Plane-wave PAW DFT on slabs in VASP 6.6.1, with no zero-point terms. A learned potential proposed the structures, r²SCAN+rVV10 converged them, and any other method is a single point on those. Where 17 saddles from the same search were set against experiments, mostly for small molecules on silicon and metals, r²SCAN+rVV10's energy from the gas was off by 0.38 eV on average (70% of their mean size), and too low in 16. Against seven measured activation energies of eliminations from silanes, halodisilanes and germanes in the gas, r²SCAN+rVV10 with zero-point terms was off by 0.18 eV on average (8%), and missed our mark on the changes between like reactions (0.28 eV off, or about 100% of their mean size). On those molecules ωB97M-V (7%) and CCSD(T) (5%) met our marks. The highest step of one atom's removal didn't predict the measured activation energies of eight whole etches of Si and SiO₂, and missed our mark. Three of those, all by halogens or their atoms, had a stage for which no path to a stable product was found, and the other five were off by 0.8 eV on average (about 80%). These checks, and any counts of repeated searches, are from calculations in our DFT code, another code. The quickest 26 of 28 steps that were searched afresh in both codes had the same sort of outcome, though in one a search found only a part of the path. Their r²SCAN+rVV10 barriers and other energies differed by a mean 0.018 eV (under 2%), and by at most 0.05 eV but for two reaction energies (0.13 and 0.28 eV), whose searches probably found different products. The other 2 weren't compared. RPBE has no dispersion term, so can put a state that dispersion binds, as it does a large adsorbed molecule, far too high. The methods' agreement is therefore also counted without it. A value “on a cluster” is a hybrid's on the slab, corrected to the named method on a cluster that is cut from it, and so isn't independent of that hybrid's."], "members": [{"member": "to *Ge (a back bond)", "r²SCAN+rVV10": 0.11, "HSE06-D3(BJ)": 0.37, "rev-vdW-DF2": 0.24, "RPBE": 0.62, "ωB97M-V on a cluster": 0.23}, {"member": "to *GeF (a dimer bond)", "r²SCAN+rVV10": -0.94, "HSE06-D3(BJ)": -0.69, "rev-vdW-DF2": -0.75, "RPBE": -0.2, "ωB97M-V on a cluster": -0.93}], "agreement": {"margin": 0.03, "all methods but RPBE and ωB97M-V on a cluster": {"on_each_member's_sign": {"agree": 2, "disagree": 0}, "on_each_pair's_order": {"agree": 1, "disagree": 0}}, "all methods": {"on_each_member's_sign": {"agree": 2, "disagree": 0}, "on_each_pair's_order": {"agree": 1, "disagree": 0}}, "HSE06-D3(BJ) against r²SCAN+rVV10": {"on_each_member's_sign": {"agree": 2, "disagree": 0}, "on_each_pair's_order": {"agree": 1, "disagree": 0}, "mean_difference": 0.255, "mean_absolute_difference_as_percent_of_the_mean_size": 48.6, "mean_absolute_difference_in_changes_between_members_as_percent_of_their_mean_size": 1.0}, "rev-vdW-DF2 against r²SCAN+rVV10": {"on_each_member's_sign": {"agree": 2, "disagree": 0}, "on_each_pair's_order": {"agree": 1, "disagree": 0}, "mean_difference": 0.16, "mean_absolute_difference_as_percent_of_the_mean_size": 30.5, "mean_absolute_difference_in_changes_between_members_as_percent_of_their_mean_size": 5.7}, "RPBE against r²SCAN+rVV10": {"on_each_member's_sign": {"agree": 2, "disagree": 0}, "on_each_pair's_order": {"agree": 1, "disagree": 0}, "mean_difference": 0.625, "mean_absolute_difference_as_percent_of_the_mean_size": 119.0, "mean_absolute_difference_in_changes_between_members_as_percent_of_their_mean_size": 21.9}, "ωB97M-V on a cluster against r²SCAN+rVV10": {"on_each_member's_sign": {"agree": 2, "disagree": 0}, "on_each_pair's_order": {"agree": 1, "disagree": 0}, "mean_difference": 0.065, "mean_absolute_difference_as_percent_of_the_mean_size": 12.4, "mean_absolute_difference_in_changes_between_members_as_percent_of_their_mean_size": 10.5}}}]}